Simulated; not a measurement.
{"formula": "SrCd2Br6", "space_group": "C2/m", "property": "effective masses", "method": {"name": "r²SCAN+rVV10 without spin–orbit coupling or phonons, as the bare bands' conductivity masses, averaged over each edge's carriers at 300 K", "program": "The DFT code and BoltzTraP2 26.3.1", "known_error": "In our tests against HSE06 with spin–orbit coupling, r²SCAN's mean masses were 8% off for the electrons of 12 semiconductors and 13% off for the holes of nine, which were mostly too light."}, "notes": ["The layers lie in the ab plane.", "A carrier's mass is the harmonic mean over directions.", "The distance to the next band is the least at one k-point, among the states within 0.1 eV of the edge.", "The remaining notes are on the crystal's structure and ground state.", "The gap of a halide in r²SCAN+rVV10 is typically 25 to 35% too narrow, by our tests."], "caution": "The crystal's structure or ground state is in some doubt; see the notes after the results.", "structure": {"cell": {"a": 14.422, "b": 4.467, "c": 9.592, "beta": 84.8}, "sites": [["Sr", "2a", 0, 0, 0], ["Cd", "4i", 0.2408, 0, 0.2778], ["Br", "4i", 0.0641, 0, 0.2918], ["Br", "4i", 0.1845, 0, 0.6329], ["Br", "4i", 0.3531, 0, 0.0337]], "relaxed_in": "r²SCAN+rVV10", "starting_structure": "a calculated one from the Alexandria database"}, "values": {"electron_mass_mₑ": 0.41, "electron_masses_by_direction_mₑ": {"along b": 0.36, "at 15° from the normal to the bc plane": 0.37, "at 15° from c": 0.52}, "electron_mass_within_layers_mₑ": 0.37, "electron_density_of_states_mass_mₑ": 0.4, "effective_density_of_conduction_states_at_300_K_per_cm3": 6.4e+18, "conduction_bottom_at": "Γ", "distance_to_the_next_conduction_band_eV": 0.67, "hole_mass_mₑ": 2.1, "hole_masses_by_direction_mₑ": {"at 10° from [10−1]": 1.1, "along b": 3.5, "at 13° from [101]": 3.7}, "hole_mass_within_layers_mₑ": 2.3, "hole_density_of_states_mass_mₑ": 3.1, "effective_density_of_valence_states_at_300_K_per_cm3": 1.4e+20, "valence_top_at": "Γ", "distance_to_the_next_valence_band_eV": 0.01}, "ground_state": {"method": "r²SCAN+rVV10", "program": "dft", "energy_above_hull_meV_per_atom": 106, "magnetic_order": "none"}, "notes_on_the_results": {"notes": ["The remaining notes are on the crystal's structure and ground state.", "The crystal's relaxation moved far from the starting structure."]}, "run_times": {"this_property": ["r²SCAN+rVV10 single point with band energies, 5 runs (9 atoms, 30 k-points): from 9 s (bands at 58 k-points) to 14 s (bands at 320 k-points) on 16 vCPUs (Intel Xeon), summing to 57 s.", "r²SCAN+rVV10 single point with band energies, 2 runs (9 atoms, 30 k-points): 17 s (bands at 1 k-point) and 21 s (bands at 36 k-points) on 4 vCPUs (Intel Xeon).", "BoltzTraP2, band interpolation and Boltzmann transport (9 atoms, 6 bands, 562 irreducible k-points): 22 s on 4 vCPUs (AMD EPYC).", "Together these used 19 vCPU-minutes."]}}